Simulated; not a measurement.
{"property": "XPS core-level shifts at a defect", "host": "4H-SiC", "formula": "SiC", "space_group": "P6_3mc", "defect": "Os on a site of Si", "symbol": "Os_Si(0)", "charge": 0, "series": ["Core-level shifts of the host's atoms around a guest on a site of Si in 4H-SiC"], "method": "Every value is calculated by DFT, and not measured, in the plane-wave PAW program VASP 6.6.1. The cell has 160 sites, on a lattice from r²SCAN in our DFT code, with one mean-value k-point, a cutoff of 410 eV and the PAW files C, Os_pv and Si_GW. The start is the lowest state of this charge in an earlier search of many sites, shapes and spins, in r²SCAN and HSE06. Its relaxation is in the meta-GGA r²SCAN, as a closed shell. That state's bonds, charges and core levels are used to choose at most three atoms, within 5.5 Å of the defect. On that structure, r²SCAN, the screened hybrid HSE06 and the GGA PBEsol give each one's binding energy as the difference of two total energies (ΔSCF), without and with a whole core hole. Its electron leaves the cell, the valence electrons relax, and the atoms and the other core electrons are held. The hole has no spin, and there is no spin–orbit coupling. Such an energy holds a constant of the PAW file, so only its shift is given, from a reference in the same supercell. Our own code aligns each cell with the perfect one by its far atoms' core levels, and takes out the potential of a charged defect's images, as Kumagai and Oba's point charges (Phys. Rev. B 89, 195205) in the crystal's calculated static permittivity. Bader charges are from critic2, with the smooth valence density summed in the whole density's basins, so they can differ from all-electron ones. The warm-ups start from neutral atoms' density, which in a charged cell draws a harmless warning from VASP's mixer (BRMIX).", "definitions": "A positive shift is to a higher binding energy. It's that between two peaks of one sample, with one Fermi level, in the limit of few defects. A defect that moves the Fermi level also moves all the peaks together, which isn't counted. A charged defect's own potential is counted, with no screening by free carriers or by a nearby defect of the other sign. The initial-state part is from the Kohn–Sham core level in the ground state, and the screening part is the rest, which is negative where the electrons screen the hole better than at the reference. The final state is the one that an SCF with a closed shell reached, and there are no satellites, widths or intensities. Few atoms lie beside a dilute defect, so a shift doesn't show that its peak could be seen. A small v is a vacancy.", "lab_check": "This method missed its lab check, whose mark was a mean miss of 25%. On 36 shifts of a host's atom with one or two known bonds changed, r²SCAN's mean miss was 0.63 eV, or 56% of the measured shifts' mean size (59% in HSE06 and 52% in PBEsol). Of the 34 that were measured at 0.3 eV or more, it gave 33 the right sign and 1 almost no shift, but it gave the smaller shift of Si–H in silicon the wrong sign. All are lines of O, C, Si, Ge or As, so no metal's line was checked, and none was measured at a lone defect in a bulk crystal. They are of the same bond at a surface, at an interface or in a film, where its strain, screening and charge differ. Our shift was too large in 13 of the 14 where our defect was charged (mostly O–H), and too small in 15 of the 22 where it was neutral. On 6 shifts between two forms of a guest, mostly in heavily doped or implanted samples, r²SCAN's mean miss was 2.55 eV (89%), with every sign right. Most of that miss is from two shifts in SiO₂ between forms of opposite charge, which it made about 2.5 times too large.", "known_error": "In our tests in r²SCAN, a cell about twice as large moved 35 shifts at 16 charged defects by a mean 0.02 eV (1.5% of their mean size) and at most 0.08, and 12 shifts at 6 neutral ones by a mean 0.04 eV (6%) and at most 0.15, at a deep defect in silicon. A cutoff of 600 eV with harder PAW files for the light elements moved 20 shifts by a mean 0.01 eV (0.7%). Like atoms' core levels in the perfect cells differ by up to 0.04 eV, and mostly by under 0.01, so a shift of under 0.1 eV means little. Searching 47 defects again, with three times the random moves, found a state that was over 0.1 eV lower at 5 of their 154 stable charges (3%), all in oxides.", "notes": ["Os's own line isn't given, as this defect is the reference for Os's other forms in this crystal.", "In our tests on a few gas molecules, the frozen core of this PAW file for Si made Si 2p shifts about 10% larger than all-electron ΔSCF's in PySCF with bonds to F or Cl, and about 20% with bonds to O."], "lines": [{"line": "C 1s", "atom": "C2", "which": "the C whose bonds the defect changes most, or one of several such, which is on or near a site of its own, 2.0 Å from the nearest part of the defect", "neighbours_in_r²SCAN": "3 Si at 1.88 Å and 1 Os at 1.99 Å", "Bader_charge_in_r²SCAN_e": -2.22, "against": "the line of C on the same kind of site in the perfect crystal", "shift_eV": {"r²SCAN": 0.12, "HSE06": 0.11, "PBEsol": 0.17}, "shift_from_the_mean_line_of_all_its_sites_eV": {"r²SCAN": 0.15, "HSE06": 0.13, "PBEsol": 0.2}, "agreement_between_methods": "The three methods agree on the sign. They span 0.06 eV, or 45% of their mean size.", "parts_in_r²SCAN_eV": {"initial_state": 0.38, "screening": -0.26}, "alignment_and_images_included_in_r²SCAN_eV": 0.0, "reference_sites_in_r²SCAN": [{"share": 0.5, "neighbours": "4 Si at 1.88 to 1.90 Å", "Bader_charge_e": -2.73, "shift_from_the_mean_eV": -0.03}, {"is_this_atom's": true, "share": 0.5, "neighbours": "4 Si at 1.89 Å", "Bader_charge_e": -2.73, "shift_from_the_mean_eV": 0.03}]}, {"line": "Si 2p", "atom": "Si10", "which": "of the Si at and around the defect, the one with the largest initial-state shift, which is on or near a site of its own, 3.1 Å from the nearest part of the defect", "neighbours_in_r²SCAN": "4 C at 1.86 to 1.89 Å", "Bader_charge_in_r²SCAN_e": 2.74, "against": "the line of Si on the same kind of site in the perfect crystal", "shift_eV": {"r²SCAN": -0.14, "HSE06": -0.12, "PBEsol": -0.14}, "shift_from_the_mean_line_of_all_its_sites_eV": {"r²SCAN": -0.15, "HSE06": -0.14, "PBEsol": -0.16}, "agreement_between_methods": "The three methods agree on the sign. They span 0.02 eV, or 15% of their mean size.", "parts_in_r²SCAN_eV": {"initial_state": -0.06, "screening": -0.08}, "alignment_and_images_included_in_r²SCAN_eV": 0.0, "reference_sites_in_r²SCAN": [{"is_this_atom's": true, "share": 0.5, "neighbours": "4 C at 1.88 to 1.89 Å", "Bader_charge_e": 2.74, "shift_from_the_mean_eV": -0.02}, {"share": 0.5, "neighbours": "4 C at 1.89 to 1.90 Å", "Bader_charge_e": 2.73, "shift_from_the_mean_eV": 0.02}]}], "structure_in_r²SCAN": {"shape": "One Os lies on a 4-fold site of Si, with 4 C at 1.99 to 2.02 Å. The site of Si that holds Os is of kind 2 of 2, which has 4 C at 1.89 to 1.90 Å in the perfect crystal.", "largest_force_eV_per_Å": 0.01, "triplet_above_the_closed_shell_at_this_structure_and_k_point_eV": 1.08, "nearest_and_most_shifted_atoms": {"columns": "atom, x, y and z (Å from the defect's middle), Bader charge (e), and initial-state shift (eV; C 1s and Si 2p) from its own site in the perfect crystal, or for one of the defect's own atoms from its reference", "rows": ["Os1 0.000 0.000 0.000 +0.77 –", "C2 -1.623 0.936 -0.672 -2.22 +0.38", "C3 -0.003 -1.876 -0.671 -2.22 +0.37", "C4 1.625 0.937 -0.672 -2.22 +0.34", "C5 -0.003 -0.003 2.019 -2.28 +0.20", "Si6 1.547 0.893 2.538 +2.74 -0.05", "Si7 -1.550 0.893 2.539 +2.74 -0.05", "Si8 1.552 -2.690 0.003 +2.71 -0.06", "Si9 -1.553 2.690 0.003 +2.71 -0.06", "Si10 -0.002 -1.790 2.539 +2.74 -0.06", "Si11 1.553 2.691 0.001 +2.71 -0.05", "Si12 3.110 -0.001 0.001 +2.71 -0.05", "Si13 -3.111 -0.002 0.001 +2.71 -0.04", "Si14 -1.557 -2.694 0.003 +2.71 -0.06", "Si15 1.552 0.894 -2.552 +2.73 -0.05", "Si16 -1.553 0.894 -2.554 +2.73 -0.04"]}, "primitive_cell_Å": ["3.0779 0.0000 0.0000", "-1.5390 2.6655 0.0000", "0.0000 0.0000 10.0772"], "supercell_matrix": [[0, 4, 0], [2, -1, -1], [-5, -2, 0]], "nearest_image_Å": 12.3}, "run_times": ["r²SCAN relaxation in VASP, with core levels and a triplet's single point (160 atoms): 488 s on 16 vCPUs (AMD EPYC).", "r²SCAN relaxation of the perfect cell in VASP, with core levels and Bader charges (160 atoms): 369 s on 16 vCPUs (AMD EPYC).", "r²SCAN single point in VASP, and its Bader charges in critic2, 2 runs (160 atoms): 150 to 228 s each on 16 vCPUs (AMD EPYC).", "r²SCAN single points without a core hole and with each, in VASP, from a semilocal warm-up, 3 runs (160 atoms): 307 to 752 s each on 16 vCPUs (AMD EPYC).", "HSE06 single point without a core hole, in VASP, from a semilocal warm-up, 2 runs (160 atoms): 576 to 651 s each on 16 vCPUs (AMD EPYC).", "HSE06 single point with a core hole, in VASP, from a semilocal warm-up, 6 runs (160 atoms): 397 to 755 s each on 16 vCPUs (AMD EPYC).", "PBEsol single points without a core hole and with each, in VASP, from a semilocal warm-up, 3 runs (160 atoms): 173 to 249 s each on 16 vCPUs (AMD EPYC).", "PBEsol single point without a core hole, in VASP, from a semilocal warm-up (160 atoms): 72 s on 16 vCPUs (AMD EPYC)."]}